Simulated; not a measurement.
{"formula": "Rh2IrZn", "space_group": "Cm", "property": "Mössbauer parameters", "of": {"nucleus": "193Ir"}, "method": {"name": "r²SCAN", "program": "dft", "known_error": "These runs use's own PAW data, which differ from the ground state's."}, "notes": ["Spin–orbit coupling is left out, which can move the gradients at and beside Ir. In our tests it moved some heavy elements' by next to nothing, and Bi's in Bi₂Se₃ by over half."], "structure": {"cell": {"a": 8.889, "b": 2.715, "c": 4.64, "beta": 100.33}, "sites": [["Rh", "2a", 0, 0, 0], ["Rh", "2a", 0.25, 0, 0.7297], ["Ir", "2a", 0.5039, 0, 0.5053], ["Zn", "2a", 0.7516, 0, 0.2317]], "relaxed_in": "r²SCAN", "starting_structure": "a calculated one from the Alexandria database"}, "values": {"sites": {"Ir": {"isomer_shift_mm_per_s": 0.5, "quadrupole_splitting_mm_per_s": -1.01, "Vzz_1e21_V_per_m2": -6.27, "asymmetry": 0.52, "Vzz_axis": "at 64° to its shortest bond (to Rh)"}}}, "ground_state": {"method": "r²SCAN", "program": "dft", "energy_above_hull_meV_per_atom": 66, "magnetic_order": "none"}, "notes_on_the_results": {"notes": ["The parameters are for atoms at rest. Velocities are for the γ ray of 73 keV. The splitting has the sign of eQVzz, for the ground level's tabulated quadrupole moment Q of +751 mb (Stone, IAEA, INDC(NDS)-0833, 2021).", "By Löwdin's projections in the DFT code, Ir's d orbitals hold 7.97 electrons, and dxy + dx²−y² − (dxz + dyz)/2 − dz² is −0.07, with z along the axis of Vzz. These counts move charge from anions to cations, so they compare only between sites with like neighbours, and to about 0.03 electron. A positive imbalance makes Vzz more positive, but uneven p orbitals, which aren't counted, often outweigh it.", "The isomer shift is against Ir metal, from the density at the nucleus by a straight line that is fitted to the measured shifts of 7 sites. So few sites make the known error itself unsure, and five of them are complex ions, which we calculated in salts of our own choice."]}, "run_times": {"this_property": ["r²SCAN single point with electric field gradients (4 atoms, 19,000 k-points): 2.9 min on 16 vCPUs (Intel Xeon).", "r²SCAN single point with electric field gradients on a coarser k-mesh as a check (4 atoms, 7,290 k-points): 3.1 min on 4 vCPUs (Intel Xeon).", "r²SCAN single point (4 atoms, 3,960 k-points): 37 s on 16 vCPUs (Intel Xeon).", "Together these used 69 vCPU-minutes."]}}